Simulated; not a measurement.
{"formula": "Ca2Pd2Si", "space_group": "Fdd2", "property": "surface energy and work function", "of": {"face": "(0 1 0)", "termination": "half a plane of Si, with Ca at 0.71 Å beneath it as cut"}, "method": {"name": "r²SCAN on a slab", "program": "dft", "known_error": "In our r²SCAN tests, work functions were 0.2 eV too low on average and up to 0.7 (37 faces of 16 crystals), and five elements' mean surface energies within 21% of measurement; compounds' are untested."}, "notes": ["The surface stress is rough: in our test on one face of a metal, it went from 0.8 to 1.9 N/m with the mesh and the thickness.", "The cut leaves half of one plane on each side, and a face that ends in a whole plane can have very different values.", "The slab is bare and stoichiometric. A learned potential (PET-OMat) chose its cut and starting positions, from which r²SCAN relaxed it. A reconstruction may have been missed, and no other thickness was tried."], "values": {"surface_energy_J_per_m2": 1.19, "work_function_eV": 3.13, "tensile_surface_stress_averaged_over_directions_N_per_m": 1.1, "outer_atoms_move_out_from_slab_middle_A": {"Si": -0.28}}, "structure": {"cell": {"a": 9.905, "b": 15.155, "c": 5.597}, "sites": [["Ca", "16b", 0.0839, 0.2033, 0], ["Pd", "16b", 0.0925, 0.1276, 0.4958], ["Si", "8a", 0, 0, 0.2769]], "relaxed_in": "r²SCAN", "starting_structure": "a calculated one, made by putting other elements into a structure from the Materials Project or the Crystallography Open Database and relaxing it with the learned potential PET-OMat", "slab": {"atoms": 40, "thickness_A": 15.2, "surface_cell": {"a": 5.6, "b": 9.91, "gamma": 90.0}}}, "ground_state": {"method": "r²SCAN", "program": "dft", "energy_above_hull_meV_per_atom": 0, "magnetic_order": "none"}, "notes_on_the_results": {"notes": ["The cut breaks 14.4 Ca–Pd (3.09 to 3.10 Å), 10.8 Ca–Ca (3.55 to 3.58 Å), 10.8 Ca–Si (3.20 to 3.45 Å) and 7.2 Pd–Si (2.43 to 2.47 Å) bonds per nm², besides 3.6 Ca–Si (3.55 Å) contacts, for the two new faces together.", "Another cut of this face gives 1.2 J/m², as the mean of its two sides.", "Another cut of this face gives 1.17 J/m², as the mean of its two sides."]}, "run_times": {"this_property": ["The learned potential PET-OMat, first guess at the structure, which DFT may not use (10 atoms): 8 s on 4 vCPUs (AMD EPYC).", "The learned potential PET-OMat, screening and relaxations of candidate slabs, 3 runs (at most 112 atoms): from 42 s (1 face) to 3.3 min (13 faces) on 16 vCPUs (Intel Xeon), summing to 4.7 min.", "r²SCAN relaxation in a fixed cell, 7 runs (cell with vacuum): from 45 s (20 atoms, 49 k-points, 5 steps) to 3.3 min (60 atoms, 21 k-points, 5 steps) on 16 vCPUs (AMD EPYC), summing to 11 min.", "r²SCAN single point, 14 runs: from 27 s (10 atoms, 900 k-points) to 3.4 min (60 atoms, 40 k-points, cell with vacuum) on 16 vCPUs, summing to 20 min.", "Together these used 9.7 vCPU-hours.", "These runs were for 7 cuts of its faces together."]}}